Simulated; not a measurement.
{"formula": "Rb2K2ZnBi2", "space_group": "R-3m", "property": "Bader charges", "method": {"name": "r²SCAN+rVV10, with Bader's analysis of the density", "program": "our DFT code", "known_error": "In our tests on over 100 crystals, our DFT code's and VASP's mean charges of an element differed by 0.01 e in the median, and by about 0.3 e at most, in perchlorates, where our DFT code's match a calculation with all the electrons."}, "notes": ["A Bader charge is not an oxidation state: in a salt it's usually smaller, and in an alloy it also counts how the atoms share the space.", "Our own script averages the atoms' charges, and gives any maximum of the density on a bond between two like atoms of a non-metal or metalloid to those atoms.", "The values leave out spin–orbit coupling.", "The remaining notes are on the crystal's structure and ground state.", "The ground state's two gaps alone don't show whether spin–orbit coupling has inverted the bands.", "Without spin–orbit coupling, the gap in r²SCAN+rVV10 of a compound of Pb, Bi or Po can be far wider than the real one, as it is in PbTe and Bi₂Te₃.", "With spin–orbit coupling a gap in r²SCAN+rVV10 is usually too narrow, unless the bands are inverted, so it needn't be nearer the real one than the gap without."], "values": {"mean_charges_e": {"Rb": 0.72, "K": 0.75, "Zn": -0.15, "Bi": -1.39}, "mean_basin_volumes_Å3": {"Rb": 35.3, "K": 27.9, "Zn": 32.1, "Bi": 74.2}}, "structure": {"cell": {"a": 6.179, "c": 29.018}, "sites": [["Rb", "6c", 0, 0, 0.3759], ["K", "6c", 0, 0, 0.2092], ["Zn", "3a", 0, 0, 0], ["Bi", "6c", 0, 0, 0.0877]], "relaxed_in": "r²SCAN+rVV10", "starting_structure": "a calculated one from the Open Quantum Materials Database"}, "ground_state": {"method": "r²SCAN+rVV10", "program": "our DFT code", "energy_above_hull_meV_per_atom": 11, "magnetic_order": "none"}, "notes_on_the_results": {"notes": ["The basins leave out 4% of the cell, where the density is under 0.001 electrons per bohr³."]}, "run_times": {"this_property": ["Our DFT code, r²SCAN+rVV10 single point with Bader charges (7 atoms, 108 k-points): 28 s on 4 vCPUs (Intel Xeon)."]}}